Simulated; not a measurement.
{"formula": "Sm2Fe15Al2", "space_group": "R-3m", "property": "electric field gradients and quadrupole couplings", "method": {"name": "r²SCAN", "program": "our DFT code", "known_error": "In our tests on 74 crystals, none a known magnet or with a U, 83 quadrupole couplings lay typically 10% from the measured ones, but small ones can be far off, and in four salts with nearly degenerate d orbitals Fe's Mössbauer splittings were mostly 1.6 to 3 times too large."}, "notes": ["The gradients are for atoms at rest. Vzz is the tensor's principal value of largest size. A coupling is the size of eQVzz/h, for the isotope's tabulated quadrupole moment Q (Stone, IAEA, INDC(NDS)-0833, 2021). A site's number counts its element's sites in the structure's order.", "The gradients are those of the magnetic state, whose order, uneven filling of the orbitals or slight distortion can give a site a gradient or an asymmetry that the structure's symmetry forbids. Where it makes a site's atoms differ, the largest is given. An NQR line leaves out the hyperfine field of that order, which would split it.", "In our tests on five metals of lanthanides with 4f in the core, each relaxed in both codes, our DFT code's and VASP's gradients at atoms other than the lanthanide and Pt differed by up to a quarter, and small ones and their asymmetries by more.", "Any hyperfine field from the 4f moments of Sm is left out.", "The remaining notes are on the crystal's structure and ground state.", "Sm is calculated as trivalent, with its 4f electrons held in the core, so their moment and levels are left out. Its PAW file is pslibrary's, regenerated with an added f projector that was set by agreement with VASP.", "r²SCAN puts the magnetic metals Cr, Fe and Co too low in energy beside many of their compounds, so one that has been made can seem unstable, most of all where that element is among its competing phases.", "r²SCAN can give a metal moments that are too large, or that the real one lacks, and can choose the wrong order."], "caution": "Some of these results are doubtful; see the notes after them.", "values": {"sites": {"Sm": {"Vzz_1e21_V_per_m2": null}, "Fe1": {"Vzz_1e21_V_per_m2": 5.46, "asymmetry": 0.47}, "Fe2": {"Vzz_1e21_V_per_m2": 7.52, "asymmetry": 0.46}, "Fe3": {"Vzz_1e21_V_per_m2": -6.91, "asymmetry": 0.16}, "Al": {"Vzz_1e21_V_per_m2": 0.68, "asymmetry": 0.0, "Vzz_axis": "along c (towards a neighbouring Al)", "isotope": "27Al", "quadrupole_coupling_size_MHz": 2.42, "highest_NQR_line_MHz": 0.726}}}, "structure": {"cell": {"a": 8.627, "c": 12.576}, "sites": [["Sm", "6c", 0, 0, 0.3472], ["Fe", "9d", 0.5, 0, 0.5], ["Fe", "18f", 0.2922, 0, 0], ["Fe", "18h", 0.1662, 0.8338, 0.1762], ["Al", "6c", 0, 0, 0.1028]], "relaxed_in": "r²SCAN", "starting_structure": "a calculated one from the Materials Project"}, "ground_state": {"method": "r²SCAN", "program": "our DFT code", "energy_above_hull_meV_per_atom": 82, "magnetic_order_without_4f_moments": "ferromagnetic"}, "notes_on_the_results": {"notes": ["In 10²¹ V/m², Vzz comes out as +6.89 (asymmetry 0.00) at Sm. That isn't given as a value, since the 4f electrons are frozen as a round shell, which leaves out their own gradient.", "By Löwdin's projections, Al's p orbital along the axis of Vzz holds 0.86 electrons, and the two across it 0.93 each on average. These counts move charge from anions to cations, so they compare only between sites with like neighbours, and to about 0.03 electron. In our tests an imbalance of under 0.2 electron followed the gradient poorly.", "At Fe1, Fe2 and Fe3, a coarser mesh of k-points may change the gradient by up to a quarter, or by 0.04 × 10²¹ V/m² where it is small."]}, "run_times": {"this_property": ["Our DFT code, r²SCAN single point with electric field gradients, 2 runs (19 atoms, spin-polarised): 46 s (400 k-points) and 81 s (864 k-points) on 16 vCPUs (AMD EPYC).", "Our DFT code, r²SCAN single point (19 atoms, 400 k-points, spin-polarised): 73 s on 16 vCPUs (AMD EPYC).", "Together these used 53 vCPU-minutes."]}}